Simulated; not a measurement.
{"formula": "RbBa2Ni2F11", "space_group": "I4/mmm", "property": "refractive index and optical absorption", "method": {"name": "r²SCAN+U by independent particles, moved to HSE06's gap, without excitons, local fields, phonons or spin–orbit coupling", "program": "dft", "known_error": "We have no test on magnets, and in our tests on 54 other crystals with direct gaps over 1.2 eV, it missed the refractive index measured below the gap by 3% on average."}, "notes": ["The onsets share the error of HSE06's gap. In our tests on 44 magnetic insulators of 3d metals, HSE06 missed the measured gap, mostly an edge of absorption, by 0.7 eV on average, and was usually too wide.", "The remaining notes are on the crystal's structure and ground state.", "In our tests on five chlorides and bromides, the gap in r²SCAN with a U was up to 1.5 eV too narrow. We have tested no fluoride, whose gap may be several eV too narrow.", "r²SCAN+U can choose the wrong magnetic order, or give one to a crystal that really has none."], "caution": "Some of these results are doubtful; see the notes after them.", "values": {"refractive_index_at_long_wavelengths": 1.56, "electronic_permittivity": 2.44, "refractive_index_at_589_nm": 1.59, "refractive_index_at_589_nm_by_polarisation": {"across c": 1.61, "along c": 1.54}, "birefringence_at_long_wavelengths": 0.071, "birefringence_at_589_nm": 0.079, "abbe_number": 26, "onset_of_direct_absorption_at_1_per_μm_eV": 3.35, "onset_above_band_gap_eV": 0.12, "onset_of_direct_absorption_at_10_per_μm_eV": 4.95, "direct_absorption_at_589_nm_per_μm": 0, "efficiency_of_an_ideal_solar_cell_0.5_μm_thick_by_direct_absorption_percent": 1.5}, "structure": {"cell": {"a": 5.723, "c": 15.713}, "sites": [["Rb", "2a", 0, 0, 0], ["Ba", "4d", 0, 0.5, 0.25], ["Ni", "4e", 0, 0, 0.378], ["F", "2b", 0, 0, 0.5], ["F", "4e", 0, 0, 0.249], ["F", "16m", 0.2244, 0.2244, 0.3709]], "relaxed_in": "r²SCAN+U (U = 2.4 eV on Ni)", "starting_structure": "a calculated one, made by putting other elements into a structure from the Materials Project or the Crystallography Open Database and relaxing it with the learned potential PET-OMat"}, "ground_state": {"method": "r²SCAN+U", "program": "dft", "energy_above_hull_meV_per_atom": 13, "magnetic_order": "antiferromagnetic"}, "notes_on_the_results": {"notes": ["Every transition is moved up by 1.83 eV, which makes the least direct gap 3.35 eV, as in HSE06. The band gap in HSE06 is 3.23 eV, and without phonons nothing is absorbed between the two.", "The transition across r²SCAN+U's least direct gap is weak: its Kane energy 2|p|²/m is 0.03 eV, as a mean over polarisations (0.00 across c and 0.09 along c). Several states lie at each end, and the Kane energy is summed over those at one end. No transition at that point up to 3.0 eV higher has a mean Kane energy of 1 eV.", "Up to 10 eV, the mean ε₂, smoothed by 0.1 eV, has 5 peaks, of which the lowest in energy and the most prominent are 0.98 at 5.1 eV, 1.5 at 5.9 eV, 3.1 at 6.6 eV and 1.5 at 8.3 eV.", "The shift exceeds the gap that it corrects, so the strength of the absorption near the edge is uncertain. Where that absorption is strong, the index is uncertain too, even at long wavelengths. In a magnet one shift for all transitions is crude, and those within an ion's own shell, which colour many such crystals, are missing."]}, "run_times": {"this_property": ["HSE06 single point with band energies (32 atoms, 16 k-points, bands at 3 k-points, spin-polarised): 37 s on 16 vCPUs (AMD EPYC).", "r²SCAN+U single point with independent-particle optics (32 atoms, 100 k-points, 50-point k-mesh for the optics, 287 bands, k·p interpolation between the k-points, spin-polarised): 2.1 min on 16 vCPUs (Intel Xeon).", "r²SCAN+U single point with independent-particle optics (32 atoms, 100 k-points, 1 k-point for the optics, 88 empty bands, spin-polarised): 42 s on 16 vCPUs (AMD EPYC).", "Together these used 55 vCPU-minutes."]}}